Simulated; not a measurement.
{"formula": "Ti4InC2Te", "space_group": "P-6m2", "property": "optical response and colour of a metal", "method": {"name": "r²SCAN", "program": "dft", "known_error": "In our tests on 21 metals, its reflectance near 633 nm missed the measured one by 4 percentage points in the median, but by 19 to 28 in copper, TiN and AuAl₂, and in an earlier test by 38 in VN."}, "notes": ["The spectrum is that of independent particles, without local fields or spin–orbit coupling. The free electrons' damping isn't calculated, but taken as 0.1 eV. The transitions between bands are smeared by 0.1 eV, and their lifetimes, which would smooth peaks and dips, are left out.", "A reflectance is a flat surface's at normal incidence, and the colour is that of its mirror reflection in daylight. They and ε are means over polarisations. The film is free-standing and has that mean ε, and the sunlight is AM1.5G. The sphere is far smaller than the wavelength, and a value for a range is a mean over photon energy.", "The lowest plasmon is taken as the first energy at which ε₁ rises through zero with an ε₂ under 2, or under 5 if that zero is sharp. The strongest peak of energy loss can lie far higher. Over 8 eV ε₁ often grazes zero, so the plasmon can be many eV wide, and another zero could have counted. Its energy hasn't been tested against measurement."], "structure": {"cell": {"a": 3.241, "c": 13.284}, "sites": [["Ti", "2g", 0, 0, 0.3428], ["Ti", "2h", "1/3", "2/3", 0.1803], ["In", "1a", 0, 0, 0], ["C", "2i", "2/3", "1/3", 0.2604], ["Te", "1d", "1/3", "2/3", 0.5]], "relaxed_in": "r²SCAN", "starting_structure": "a calculated one from the Open Quantum Materials Database"}, "values": {"unscreened_plasma_energy_of_free_electrons_eV": 2.91, "least_unscreened_plasma_energy_over_polarisations_eV": 1.64, "polarisation_of_plasmon_and_onset": "across c", "lowest_plasmon_eV": 16.49, "interband_onset_eV": null, "reflectance_percent": {"450 nm": 44, "550 nm": 45, "633 nm": 52, "650 nm": 52}, "permittivity_at_633_nm": {"ε1": 1.1, "ε2": 19}, "interband_ε2": {"0.5 eV": 60, "0.75 eV": 44, "1 eV": 34, "1.25 eV": 25, "1.5 eV": 21, "2 eV": 18, "3 eV": 13, "5 eV": 13}, "colour_CIELAB": {"L*": 74, "a*": 4, "b*": 3, "C*": 5}, "sunlight_absorbed_by_an_opaque_piece_percent": 47, "daylight_through_a_10_nm_film_percent": 29, "width_of_hyperbolic_range_eV": 0.0, "absorption_of_a_small_sphere_in_water_um2_per_um3": {"400 to 700 nm": 15, "700 to 1350 nm": 5.7}, "mean_interband_ε2_from_800_to_2500_nm": 35}, "ground_state": {"method": "r²SCAN", "program": "dft", "energy_above_hull_meV_per_atom": 89, "magnetic_order": "none"}, "notes_on_the_results": {"notes": ["The free electrons' plasma energy is 2.91 eV (3.4 across c and 1.6 along c). The plasmon is given for light polarised across c, where the crystal conducts best. That polarisation's ε₁ first rises through zero at 1.70 eV, but with an ε₂ of 18 that is too damped to count as a plasmon. The lowest zero that is sharp, or has little loss, is the plasmon at 16.49 eV.", "For light polarised across c, the ε₂ of the transitions between bands is already over 1 at 0.3 eV, the lowest energy that is looked at, so no onset is given. A clear window, in which it stays under 1 just above the plasmon, is looked for only where the plasmon lies under 5 eV.", "At 633 nm, by axis, ε is −1.1 + 17i across c and 5.6 + 22i along c.", "The absorption of a small sphere of it in water has no strong, clear peak between 0.5 and 5 eV, but rises to 40 μm² per μm³ by 5 eV. The sphere's plasmon needs ε₁ near −3.5 and a small ε₂.", "From 0.3 eV, the lowest energy that is looked at, to 1.70 eV, ε₁ is negative for one polarisation and positive for another, and that is the widest of several such stretches. But to count as hyperbolic it has to be larger in size than ε₂ in both, and no such range is 0.05 eV wide. Within that stretch it comes nearest at 0.30 eV, where ε is −71 + 139i across c and 29 + 95i along c."]}, "run_times": {"this_property": ["r²SCAN single point with independent-particle optics (8 atoms, 676 k-points, 101 bands, k·p interpolation between the k-points): 68 s on 4 vCPUs (AMD EPYC)."]}}